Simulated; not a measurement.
{"formula": "LiBaAlAs2", "space_group": "C2/m", "property": "spin–orbit splittings at the band edges", "method": {"name": "r²SCAN with spin–orbit coupling", "program": "dft", "known_error": "In our tests on 11 semiconductors with no atom heavier than tellurium, r²SCAN's split-off energies were typically 5% under the measured ones (in Carrier and Wei, arXiv:cond-mat/0403409), while its gaps are usually too narrow, and its spin splittings have had only one test against measurement (Sakano et al., arXiv:1205.3005)."}, "notes": ["The bands, and so the gap, were made self-consistent with spin–orbit coupling, with no atom moved.", "The crystal has an inversion, which with time reversal keeps every level twofold, so no band's spins are split.", "Coordinates of k are in the reciprocal axes of the conventional cell."], "structure": {"cell": {"a": 13.433, "b": 4.198, "c": 10.174, "beta": 122.48}, "sites": [["Li", "4i", 0.1486, 0, 0.432], ["Ba", "4i", 0.3213, 0, 0.8544], ["Al", "4i", 0.468, 0, 0.3253], ["As", "4i", 0.054, 0, 0.8343], ["As", "4i", 0.3371, 0, 0.4238]], "relaxed_in": "r²SCAN", "starting_structure": "a calculated one from the Alexandria database"}, "values": {"r²SCAN_gap_without_the_coupling_eV": 1.01, "r²SCAN_gap_with_the_coupling_eV": 0.96, "valence_top_at": "Γ", "conduction_bottom_at": "zone-boundary point k = (1, 0, 0)", "valence_spin_splitting_meV": 0, "valence_spin_splitting_coefficient_α_eV_Å": 0, "conduction_spin_splitting_meV": 0, "conduction_spin_splitting_coefficient_α_eV_Å": 0}, "ground_state": {"method": "r²SCAN", "program": "dft", "energy_above_hull_meV_per_atom": 19, "magnetic_order": "none"}, "notes_on_the_results": {"notes": ["Without the coupling, neither edge is a threefold level that lies clear of the other bands, so no split-off energy is given.", "The remaining notes are on the crystal's structure and ground state.", "The crystal lies 19 meV per atom above another structure of this formula, one from our own calculations in space group I-4m2.", "At its size, the gap in r²SCAN is typically 20 to 40% too narrow, by our tests, and can be under half the real one."]}, "run_times": {"this_property": ["r²SCAN+SOC single point with band energies (10 atoms, 48 k-points, with a search for the band edges over many further k-points): 18 s on 16 vCPUs (Intel Xeon)."]}}